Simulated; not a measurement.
{"formula": "C16H32N6NiO14", "space_group": "P-1", "property": "electric field gradients and quadrupole couplings", "method": {"name": "r²SCAN+rVV10", "program": "our DFT code", "known_error": "In our tests on 74 crystals, none a known magnet or with a U, 83 quadrupole couplings lay typically 10% from the measured ones, but small ones can be far off, and in four salts with nearly degenerate d orbitals Fe's Mössbauer splittings were mostly 1.6 to 3 times too large."}, "notes": ["The gradients are for atoms at rest. Vzz is the tensor's principal value of largest size. A coupling is the size of eQVzz/h, for the isotope's tabulated quadrupole moment Q (Stone, IAEA, INDC(NDS)-0833, 2021). A site's number counts its element's sites in the structure's order.", "The gradient at Ni is less sure than the known error says. In our repeats of gradients over 0.3 × 10²¹ V/m² that passed our other checks, our DFT code's and VASP's sizes differed by over a quarter at 17 of 48 sites of Ni and 12 of 44 of Ir, against 4% of all others.", "The gradients are those of the magnetic state, whose order, uneven filling of the orbitals or slight distortion can give a site a gradient or an asymmetry that the structure's symmetry forbids. Where it makes a site's atoms differ, the largest is given. An NQR line leaves out the hyperfine field of that order, which would split it.", "Our tests had no ²H, and no ¹⁴N in a molecule. Where water or a CH₃, NH₃ or NH₄ group turns, a measured coupling is an average, and can be far smaller.", "The remaining notes are on the crystal's structure and ground state.", "Without a U, the gap in r²SCAN+rVV10 of a compound with moments on an open d shell can be several times too narrow.", "r²SCAN+rVV10 can choose the wrong magnetic order, or give one to a crystal that really has none."], "caution": "Some of these results are doubtful; see the notes after them.", "structure": {"cell": {"a": 7.442, "b": 8.696, "c": 9.721, "alpha": 108.58, "beta": 96.26, "gamma": 96.19}, "sites": [["N", "2i", 0.0184, 0.1295, 0.3197], ["N", "2i", 0.0626, 0.1686, 0.2074], ["N", "2i", 0.0848, 0.2559, 0.4419], ["H", "2i", 0.0363, 0.3688, 0.6539], ["H", "2i", 0.0563, 0.8421, 0.4267], ["H", "2i", 0.1422, 0.7344, 0.0121], ["H", "2i", 0.2032, 0.8793, 0.1629], ["H", "2i", 0.2189, 0.3805, 0.062], ["H", "2i", 0.2573, 0.1366, 0.8892], ["H", "2i", 0.242, 0.4762, 0.8629], ["H", "2i", 0.2816, 0.5799, 0.6144], ["H", "2i", 0.3137, 0.9693, 0.8996], ["H", "2i", 0.3198, 0.6477, 0.8515], ["H", "2i", 0.3355, 0.0313, 0.402], ["H", "2i", 0.3894, 0.6545, 0.2121], ["H", "2i", 0.4187, 0.7519, 0.4815], ["H", "2i", 0.4955, 0.9468, 0.3373], ["H", "2i", 0.445, 0.149, 0.0908], ["H", "2i", 0.5043, 0.8702, 0.7597], ["Ni", "1a", 0, 0, 0], ["C", "2i", 0.0625, 0.2496, 0.5858], ["C", "2i", 0.1602, 0.3237, 0.2558], ["C", "2i", 0.1766, 0.3812, 0.4094], ["C", "2i", 0.2269, 0.1996, 0.661], ["C", "2i", 0.2351, 0.4219, 0.1806], ["C", "2i", 0.2692, 0.536, 0.4958], ["C", "2i", 0.3281, 0.5747, 0.2655], ["C", "2i", 0.3451, 0.6305, 0.4204], ["O", "2i", 0.1019, 0.83, 0.0815], ["O", "2i", 0.2585, 0.0663, 0.9523], ["O", "2i", 0.2649, 0.2655, 0.7978], ["O", "2i", 0.2209, 0.5898, 0.8819], ["O", "2i", 0.3086, 0.0935, 0.5827], ["O", "2i", 0.385, 0.9907, 0.3093], ["O", "2i", 0.4501, 0.8266, 0.8304]], "relaxed_in": "r²SCAN+rVV10", "starting_structure": "a measured one from the Crystallography Open Database"}, "values": {"sites": {"N1": {"Vzz_1e21_V_per_m2": -9.05, "asymmetry": 0.64, "Vzz_axis": "at 48° to its shortest bond (to N)", "isotope": "14N", "quadrupole_coupling_size_MHz": 4.47, "highest_NQR_line_MHz": 4.07}, "N2": {"Vzz_1e21_V_per_m2": -6.3, "asymmetry": 0.82, "Vzz_axis": "at 67° to its shortest bond (to N)", "isotope": "14N", "quadrupole_coupling_size_MHz": 3.11, "highest_NQR_line_MHz": 2.97}, "N3": {"Vzz_1e21_V_per_m2": -6.47, "asymmetry": 0.51, "Vzz_axis": "at 89° to its shortest bond (to N)", "isotope": "14N", "quadrupole_coupling_size_MHz": 3.2, "highest_NQR_line_MHz": 2.8}, "H1": {"Vzz_1e21_V_per_m2": 2.66, "asymmetry": 0.08, "isotope": "2H", "quadrupole_coupling_size_MHz": 0.184, "highest_NQR_line_MHz": 0.142}, "H2": {"Vzz_1e21_V_per_m2": 2.65, "asymmetry": 0.06, "isotope": "2H", "quadrupole_coupling_size_MHz": 0.183, "highest_NQR_line_MHz": 0.14}, "H3": {"Vzz_1e21_V_per_m2": 3.06, "asymmetry": 0.12, "isotope": "2H", "quadrupole_coupling_size_MHz": 0.211, "highest_NQR_line_MHz": 0.165}, "H4": {"Vzz_1e21_V_per_m2": 3.35, "asymmetry": 0.13, "isotope": "2H", "quadrupole_coupling_size_MHz": 0.232, "highest_NQR_line_MHz": 0.181}, "H5": {"Vzz_1e21_V_per_m2": 2.86, "asymmetry": 0.06, "isotope": "2H", "quadrupole_coupling_size_MHz": 0.198, "highest_NQR_line_MHz": 0.151}, "H6": {"Vzz_1e21_V_per_m2": 2.91, "asymmetry": 0.12, "isotope": "2H", "quadrupole_coupling_size_MHz": 0.201, "highest_NQR_line_MHz": 0.157}, "H7": {"Vzz_1e21_V_per_m2": 3.46, "asymmetry": 0.11, "isotope": "2H", "quadrupole_coupling_size_MHz": 0.239, "highest_NQR_line_MHz": 0.186}, "H8": {"Vzz_1e21_V_per_m2": 2.87, "asymmetry": 0.07, "isotope": "2H", "quadrupole_coupling_size_MHz": 0.198, "highest_NQR_line_MHz": 0.152}, "H9": {"Vzz_1e21_V_per_m2": 2.89, "asymmetry": 0.11, "isotope": "2H", "quadrupole_coupling_size_MHz": 0.2, "highest_NQR_line_MHz": 0.155}, "H10": {"Vzz_1e21_V_per_m2": 3.75, "asymmetry": 0.11, "isotope": "2H", "quadrupole_coupling_size_MHz": 0.259, "highest_NQR_line_MHz": 0.201}, "H11": {"Vzz_1e21_V_per_m2": 3.25, "asymmetry": 0.12, "isotope": "2H", "quadrupole_coupling_size_MHz": 0.225, "highest_NQR_line_MHz": 0.175}, "H12": {"Vzz_1e21_V_per_m2": 2.86, "asymmetry": 0.07, "isotope": "2H", "quadrupole_coupling_size_MHz": 0.197, "highest_NQR_line_MHz": 0.151}, "H13": {"Vzz_1e21_V_per_m2": 2.87, "asymmetry": 0.06, "isotope": "2H", "quadrupole_coupling_size_MHz": 0.198, "highest_NQR_line_MHz": 0.152}, "H14": {"Vzz_1e21_V_per_m2": 3.01, "asymmetry": 0.13, "isotope": "2H", "quadrupole_coupling_size_MHz": 0.208, "highest_NQR_line_MHz": 0.163}, "H15": {"Vzz_1e21_V_per_m2": 3.23, "asymmetry": 0.11, "isotope": "2H", "quadrupole_coupling_size_MHz": 0.223, "highest_NQR_line_MHz": 0.174}, "H16": {"Vzz_1e21_V_per_m2": 3.22, "asymmetry": 0.11, "isotope": "2H", "quadrupole_coupling_size_MHz": 0.223, "highest_NQR_line_MHz": 0.173}, "Ni": {"Vzz_1e21_V_per_m2": -3.87, "asymmetry": 0.57, "isotope": "61Ni", "quadrupole_coupling_size_MHz": 15.2, "highest_NQR_line_MHz": 7.99}, "C1": {"Vzz_1e21_V_per_m2": 3.68, "asymmetry": 0.27}, "C2": {"Vzz_1e21_V_per_m2": -2.22, "asymmetry": 0.29}, "C3": {"Vzz_1e21_V_per_m2": -2.66, "asymmetry": 0.04}, "C4": {"Vzz_1e21_V_per_m2": 3.81, "asymmetry": 0.19}, "C5": {"Vzz_1e21_V_per_m2": 2.81, "asymmetry": 0.35}, "C6": {"Vzz_1e21_V_per_m2": 2.22, "asymmetry": 0.51}, "C7": {"Vzz_1e21_V_per_m2": 2.98, "asymmetry": 0.14}, "C8": {"Vzz_1e21_V_per_m2": 3.01, "asymmetry": 0.06}, "O1": {"Vzz_1e21_V_per_m2": -12.9, "asymmetry": 0.67, "isotope": "17O", "quadrupole_coupling_size_MHz": 7.96, "highest_NQR_line_MHz": 2.22}, "O2": {"Vzz_1e21_V_per_m2": -10.7, "asymmetry": 0.81, "isotope": "17O", "quadrupole_coupling_size_MHz": 6.61, "highest_NQR_line_MHz": 1.8}, "O3": {"Vzz_1e21_V_per_m2": -13.1, "asymmetry": 0.5, "isotope": "17O", "quadrupole_coupling_size_MHz": 8.14, "highest_NQR_line_MHz": 2.34}, "O4": {"Vzz_1e21_V_per_m2": -13.7, "asymmetry": 0.81, "isotope": "17O", "quadrupole_coupling_size_MHz": 8.45, "highest_NQR_line_MHz": 2.31}, "O5": {"Vzz_1e21_V_per_m2": -11.5, "asymmetry": 0.66, "isotope": "17O", "quadrupole_coupling_size_MHz": 7.13, "highest_NQR_line_MHz": 1.99}, "O6": {"Vzz_1e21_V_per_m2": -11.4, "asymmetry": 0.9, "isotope": "17O", "quadrupole_coupling_size_MHz": 7.06, "highest_NQR_line_MHz": 1.9}, "O7": {"Vzz_1e21_V_per_m2": -12.0, "asymmetry": 0.82, "isotope": "17O", "quadrupole_coupling_size_MHz": 7.42, "highest_NQR_line_MHz": 2.02}}}, "ground_state": {"method": "r²SCAN+rVV10", "program": "our DFT code", "energy_above_hull_meV_per_atom": 151, "magnetic_order": "ferromagnetic", "kind_of_order_is_decided_in_this_method": false}, "notes_on_the_results": {"notes": ["By Löwdin's projections, N1's p orbital along the axis of Vzz holds 1.47 electrons, and the two across it 1.05 each on average; N2's p orbital along the axis of Vzz holds 1.50 electrons, and the two across it 1.16 each on average; N3's p orbital along the axis of Vzz holds 1.46 electrons, and the two across it 1.14 each on average. These counts move charge from anions to cations, so they compare only between sites with like neighbours, and to about 0.03 electron. In our tests such counts followed large changes of a gradient, but not always those of about 10%.", "Where the asymmetry is near 1, Vzz's sign and axis say little.", "The remaining notes are on the crystal's structure and ground state.", "Its volume ends 7% smaller than in the measured structure from which it began. The calculation leaves out thermal and zero-point expansion.", "The magnetic order is undecided, since the lowest states are too close to rank with confidence. The spins lie 7.4 Å or more apart and hardly couple, so they would be paramagnetic at all but the lowest temperatures."]}, "run_times": {"this_property": ["Our DFT code, r²SCAN+rVV10 single point with electric field gradients (69 atoms, 96 k-points, spin-polarised): 2.1 min on 16 vCPUs (AMD EPYC).", "Our DFT code, r²SCAN+rVV10 single point (69 atoms, 96 k-points, spin-polarised): 2.3 min on 16 vCPUs (AMD EPYC).", "Together these used 71 vCPU-minutes."]}}